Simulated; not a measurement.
{"formula": "GeSCl2", "space_group": "Pnna", "property": "refractive index and optical absorption", "method": {"name": "r²SCAN+rVV10 by independent particles, moved to HSE06's gap, without excitons, local fields, phonons or spin–orbit coupling", "program": "dft", "known_error": "In our tests on 54 crystals with direct gaps over 1.2 eV, it missed the refractive index measured below the gap by 3% on average, while Abbe numbers were about a quarter too high, and absorption near the edge was often only half the measured."}, "notes": ["Local fields would lower the index and the absorption most for light polarised perpendicular to its chains.", "Coordinates of k are in the reciprocal axes of the conventional cell.", "The remaining notes are on the crystal's structure and ground state.", "The gap of a halide in r²SCAN+rVV10 is typically 25 to 35% too narrow, by our tests."], "values": {"refractive_index_at_long_wavelengths": 1.91, "electronic_permittivity": 3.63, "refractive_index_at_589_nm": 1.95, "refractive_index_at_589_nm_by_polarisation": {"along a": 1.97, "along b": 1.96, "along c": 1.92}, "birefringence_at_long_wavelengths": 0.042, "birefringence_at_589_nm": 0.046, "abbe_number": 28, "onset_of_direct_absorption_at_1_per_μm_eV": 4.4, "onset_above_band_gap_eV": 0.2, "onset_of_direct_absorption_at_10_per_μm_eV": 4.66, "direct_absorption_at_589_nm_per_μm": 0, "efficiency_of_an_ideal_solar_cell_0.5_μm_thick_by_direct_absorption_percent": 0.0}, "structure": {"cell": {"a": 5.54, "b": 5.161, "c": 15.007}, "sites": [["Ge", "4c", 0.25, 0, 0.1731], ["S", "4d", 0.0007, 0.25, 0.25], ["Cl", "8e", 0.015, 0.7218, 0.4097]], "relaxed_in": "r²SCAN+rVV10", "starting_structure": "a calculated one from the Alexandria database"}, "ground_state": {"method": "r²SCAN+rVV10", "program": "dft", "energy_above_hull_meV_per_atom": 8, "magnetic_order": "none"}, "notes_on_the_results": {"notes": ["Every transition is moved up by 0.88 eV, which makes the least direct gap 4.29 eV, as in HSE06. The band gap in HSE06 is 4.20 eV, and without phonons nothing is absorbed between the two.", "The transition across r²SCAN+rVV10's least direct gap, at a point near k = (0.5, 0.49, 0.5), is weak: its Kane energy 2|p|²/m is 0.02 eV, as a mean over polarisations (0.06 along a, 0.00 along b and 0.00 along c). Several states lie at each end, and the Kane energy is summed over those at one end. The first transition at that point whose mean Kane energy is 1 eV or more lies 1.09 eV higher.", "Some polarisation reaches 1 per μm at 4.36 eV, and at 4.58 eV all of them do, a spread of 0.22 eV. By axis, it is first reached at 4.50 eV along a, 4.36 eV along b and 4.58 eV along c.", "Up to 11 eV, the mean ε₂, smoothed by 0.1 eV, has peaks of 0.92 at 4.8 eV, 3.0 at 6.0 eV and 7.0 at 8.1 eV.", "The onsets share the error of HSE06's gap. In our tests on crystals other than halides to which it gave 4 to 6 eV, HSE06 missed 14 measured band gaps by 0.4 eV on average, nearly always too narrow, and 28 edges of absorption by as much, either way."]}, "run_times": {"this_property": ["HSE06 single point with band energies (16 atoms, 12 k-points, bands at 8 k-points): 18 s on 16 vCPUs (AMD EPYC).", "r²SCAN+rVV10 single point with independent-particle optics (16 atoms, 36 k-points, 145 bands, k·p interpolation between the k-points): 2.0 min on 4 vCPUs (Intel Xeon).", "r²SCAN+rVV10 single point with independent-particle optics (16 atoms, 36 k-points, 1 k-point for the optics, 34 empty bands): 51 s on 4 vCPUs (Intel Xeon).", "Together these used 16 vCPU-minutes."]}}